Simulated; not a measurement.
{"formula": "HfNBr", "space_group": "Pmmn", "property": "Seebeck coefficient against doping and temperature", "of": {"carriers": "electrons"}, "method": {"name": "Boltzmann equation at a constant relaxation time, on r²SCAN's bands with spin–orbit coupling and without rVV10", "program": "The DFT code and BoltzTraP2 26.3.1", "known_error": "In our only tests with gaps over 1 eV in r²SCAN, on three oxides and TiCoSb, whose gaps reach 2.2 eV, it fell short of all 14 measured coefficients, typically by a third. Our checks add no k-points between the lines that a note describes, so a value can occasionally be off by several times what they show, above all where many bands cross near an edge, as in a supercell."}, "notes": ["Each mass is that of one parabolic band with as many electrons and the same conductivity or Seebeck coefficient.", "While one sign of carrier conducts, the coefficient depends on how the relaxation time changes with energy, and not on its length. The second set of values has scattering in proportion to the density of states, which in doped crystals missed measurements by more, nearly always falling short, and sometimes had the wrong sign.", "The highest power factor is sought among the dopings of 10¹⁷ to 10²¹ per cm³ that give the coefficient the carriers' own sign, and leave the Fermi level within 0.5 eV of the gap.", "Doping only moves the Fermi level in the static crystal's bands, which is crude at 10²¹ per cm³. Phonon drag and polarons are left out, and whether the crystal can be so doped or so heated isn't calculated.", "The remaining notes are on the crystal's structure and ground state.", "A real form can lie above another if it is made at high pressure or temperature. DFT can also misrank two forms, as r²SCAN puts rutile above anatase, and hcp Co above bcc.", "The gap in r²SCAN+rVV10 is typically 20 to 30% too narrow, by our tests."], "caution": "Some of these results are doubtful; see the notes after them.", "structure": {"origin_choice": 2, "cell": {"a": 3.558, "b": 4.099, "c": 8.638}, "sites": [["Hf", "2a", 0.25, 0.25, 0.0998], ["N", "2b", 0.25, 0.75, 0.0354], ["Br", "2b", 0.25, 0.75, 0.6605]], "relaxed_in": "r²SCAN+rVV10", "starting_structure": "a measured one from the Crystallography Open Database"}, "values": {"net_doping_per_cm3": [1e+18, 1e+19, 1e+20, 1e+21], "seebeck_coefficient_microvolt_per_K": {"300 K": [-495, -297, -105, -12], "600 K": [-556, -357, -161, -25], "900 K": [-591, -393, -196, -40]}, "seebeck_coefficient_with_scattering_by_density_of_states_microvolt_per_K": {"300 K": [-491, -292, -100, 0], "600 K": [-546, -348, -150, -1], "900 K": [-577, -379, -180, -5]}, "seebeck_coefficient_by_axis_microvolt_per_K": {"a": {"300 K": [-494, -296, -104, -9], "600 K": [-553, -355, -158, -19], "900 K": [-587, -389, -192, -33]}, "b": {"300 K": [-496, -298, -107, -14], "600 K": [-557, -359, -163, -28], "900 K": [-594, -396, -199, -44]}, "c": {"300 K": [null, null, -191, -46], "600 K": [-668, -469, -266, null], "900 K": [null, null, null, null]}}, "conductivity_over_relaxation_time_1e18_per_ohm_m_s": {"300 K": [0.053, 0.53, 5.1, 33], "600 K": [0.05, 0.5, 4.8, 32], "900 K": [0.047, 0.47, 4.5, 31]}, "conductivity_over_relaxation_time_by_axis_1e18_per_ohm_m_s": {"a": {"300 K": [0.07, 0.7, 6.7, 38], "600 K": [0.066, 0.65, 6.3, 38], "900 K": [0.061, 0.61, 5.8, 36]}, "b": {"300 K": [0.088, 0.88, 8.5, 60], "600 K": [0.084, 0.84, 8.2, 59], "900 K": [0.08, 0.8, 7.8, 57]}, "c": {"300 K": [null, null, 0.00013, 0.0087], "600 K": [1.7e-06, 1.7e-05, 0.00022, 0.013], "900 K": [null, null, null, null]}}, "fermi_level_above_the_conduction_band_bottom_eV": {"300 K": [-0.1, -0.03, 0.06, 0.46], "600 K": [-0.23, -0.11, 0.04, 0.45], "900 K": [-0.38, -0.2, 0.0, 0.44]}, "conductivity_mass_in_electron_masses": {"300 K": [0.53, 0.54, 0.56, 0.86], "600 K": [0.57, 0.57, 0.59, 0.88], "900 K": [0.6, 0.6, 0.62, 0.9]}, "seebeck_mass_in_electron_masses": {"300 K": [1.0, 0.99, 0.83, 0.4], "600 K": [0.81, 0.8, 0.73, 0.41], "900 K": [0.71, 0.71, 0.66, 0.45]}, "highest_power_factor_over_relaxation_time_1e10_W_per_m_K2_s": {"300 K": 6.7, "600 K": 13, "900 K": 18}, "doping_at_that_power_factor_per_cm3": {"300 K": 4e+19, "600 K": 9e+19, "900 K": 1e+20}, "seebeck_coefficient_at_that_power_factor_microvolt_per_K": {"300 K": -170, "600 K": -170, "900 K": -173}, "gap_of_these_bands_eV": 2.53}, "ground_state": {"method": "r²SCAN+rVV10", "program": "dft", "energy_above_hull_meV_per_atom": 22, "magnetic_order": "none"}, "notes_on_the_results": {"notes": ["The bands have a gap of 2.53 eV, against a gap of 2.52 eV without spin–orbit coupling.", "Within 0.3 eV of their bottom, the conduction bands have minima at Γ (one valley).", "The sums count the calculated bands' states within 1.2 eV of the band edges, with BoltzTraP2's limit on the Fermi function's argument (fd._FD_XMAX) set to 60. For the second set, our script finds the mean squared velocity at each energy in bins of 0.005 meV, on up to eight randomly shifted k-meshes.", "BoltzTraP2 interpolated the bands from 271 k-points that symmetry leaves distinct, and misses further points near the edges by about 1 meV. The crystal's lattice planes lie up to 8.6 Å apart, so each k-point near a band edge was put on a line of 12 across the zone, at right angles to those planes. As a check, the sums were repeated with lines of half as many, and with a Fourier series that is smoother from one line to the next, each time with other random shifts. That changes the given tables of Seebeck coefficients and conductivities by 5% or less, with a coefficient's size taken as at least 86 μV/K and at most 500. Any that it changes by over 5%, or doesn't give, is null, as is an axis's coefficient wherever its conductivity is. So is any mass or power factor that rests on one, or itself changes by over 10%, or whose best doping isn't settled.", "The values without an axis are for grains of all orientations side by side. It can conduct under 5% as well along c as it does at best, so the coefficient there is of little use.", "The remaining notes are on the crystal's structure and ground state.", "The crystal lies 22 meV per atom above another structure of this formula, one from the Materials Project in space group R-3m."]}, "run_times": {"this_property": ["r²SCAN single point, 2 runs (6 atoms): 7 s (80 k-points) and 8 s (336 k-points) on 4 vCPUs (AMD EPYC).", "r²SCAN single point with band energies, 2 runs (6 atoms, 80 k-points): 5 s (bands at 5 k-points) and 11 s (bands at 100 k-points) on 4 vCPUs (AMD EPYC).", "r²SCAN+SOC single point with band energies, 3 runs (6 atoms, 80 k-points): from 10 s (bands at 52 k-points) to 18 s (bands at 72 k-points) on 16 vCPUs (Intel Xeon), summing to 42 s.", "r²SCAN+SOC single point with band energies (6 atoms, 80 k-points, bands at 92 k-points): 57 s on 4 vCPUs (Intel Xeon).", "BoltzTraP2, band interpolation and Boltzmann transport, 3 runs (6 atoms, 4 bands): from 10 s to 13 s (both of those: 271 irreducible k-points) on 4 vCPUs (AMD EPYC), summing to 34 s.", "BoltzTraP2, band interpolation and search for valleys (6 atoms, 4 bands, 185 irreducible k-points): 2 s on 4 vCPUs (AMD EPYC).", "Together these used 19 vCPU-minutes."]}}